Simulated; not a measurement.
{"material": "amorphous SiO₂/largely crystalline HfO₂ with an oxide layer of 75% Pb and 25% Sc", "family": "dipole layers between amorphous silica and largely crystalline hafnia", "design": {"dopant": "Sc", "codopant": "Pb", "share": 75}, "added_cations_1e14_per_cm2": {"Pb": 5.44, "Sc": 1.81}, "method": "Learned potentials made this structure. NEP89 quenched the two films, and PET-MAD relaxed them, and then, with every mass set to 25 u, melted the middle of the stack at 5000 K, held it at 3200 K for 4.5 ps, cooled it to 1400 K in 9 ps and then to 100 K, and relaxed it. r²SCAN at 500 eV (PAW, Γ point, dipole correction) then relaxed it for up to 12 steps, towards 0.12 eV/Å. Atoms tagged 0 stayed where the potentials put them, and those tagged 2 moved as one body. The undoped stacks' and crystalline oxides' values were calculated beforehand in the DFT code, with the same PAW files. A threshold shift is the vacuum step of a blank, which is the same stack with a layer of HfO₂, less this stack's.", "check_against_measurements": "This method missed its check: for six elements, differences between mean shifts were 0.32 V off, where 0.25 was allowed and predicting no change gives 0.44. That supports a large change's direction, and not its size. The other quantities are unchecked. No measured shift was compared for Pb. Measured with Sc alone, in other stacks: −0.05 V for a whole film of its oxide, with fixed charge taken out (Adachi et al., ECS Transactions 11(4), 157, 2007).", "limits": "There is no silicon channel, gate metal or fixed charge, and the layer was put at the interface by hand. The potentials have no explicit long-range electrostatics. PET-MAD's energies favour large dipoles more than r²SCAN's do, so it probably exaggerates differences between layers. The slab's free faces can set its gap. The melt's height is fixed by an assumed volume for each oxide, which the added thickness mostly repeats.", "note": "This is one small glass. Its step scatters from glass to glass by 0.6 to 1.2 V, depending on the layer, so only the mean of many is a prediction. A state's shares are as the DFT code divides it among the atoms, and another division would give other shares.", "zero_of_the_shifts": "The blank only adds HfO₂ to HfO₂, which should shift nothing, yet its vacuum step lies 0.26 ± 0.05 V from that of the stack with no layer, for an unknown cause. So the zero of these shifts is unsure by about that much, and those from the blank were mostly more negative than the measured ones.", "threshold_shift_of_all_cells_V": {"mean": -0.781, "standard_error": 0.069, "cells": 127, "mean_from_the_stack_with_no_layer": -0.507}, "r2SCAN": {"vacuum_step_hafnia_less_silica_eV": -0.282, "slab_gap_eV": 3.699, "highest_filled_state_shares": {"O": 0.95, "Si": 0.0, "Hf": 0.05, "Pb": 0.0, "Sc": 0.0}, "lowest_empty_state_shares": {"O": 0.43, "Si": 0.02, "Hf": 0.07, "Pb": 0.43, "Sc": 0.05}, "threshold_shift_V": -1.303, "largest_force_left_eV_per_angstrom": 0.105, "dopants": {"Pb": {"effective_coordination_number": 3.92, "oxygen_bond_angstrom": 2.412, "share_of_its_oxygens_on_Si": 0.41, "share_of_its_oxygens_on_Hf": 0.59}, "Sc": {"effective_coordination_number": 4.47, "oxygen_bond_angstrom": 2.055, "share_of_its_oxygens_on_Si": 0.22, "share_of_its_oxygens_on_Hf": 0.78}}, "Si_O_Si_bridges": 44, "oxygens_on_one_Si": 8, "O_O_bonds": 0}, "structure_from_the_learned_potentials": {"cell_angstrom": [10.5, 10.5, 29.0], "elements": "O O Si O O O O Si O O O Si O O O Si O Si Si O O O O O O O Si O Si Si O O O Si O O Si O Si O Si O O O O Si O O Si O Si O O O O Si O O Si O O Si Si O O Si Si O Si Si O O O Hf O Hf O Hf Hf Hf Hf Hf O O O O O Hf O O O O O O O Hf O Hf O Hf O Hf O O Hf O Hf O Hf O O O Hf O O O O Hf O O O O O Hf O Hf Hf O O O Hf O Hf O O O O Hf O Hf O O O O O O Pb O O Sc O Pb O Sc Pb O Pb Pb O Pb O", "tags": "01110110011110011111010011011001010100000110011000001100011110110000110111122212122222121112121122212221112212111122212212121121121111112222212111111111111111111", "positions_angstrom": [[8.967, 6.445, 8.061], [10.096, 0.566, 12.991], [2.393, 2.994, 11.359], [5.044, 6.673, 9.715], [9.405, 0.626, 7.948], [7.52, 5.303, 11.869], [9.36, 4.852, 10.194], [9.169, 3.607, 6.192], [5.308, 5.463, 5.234], [3.965, 4.283, 14.519], [8.565, 7.447, 12.964], [7.576, 6.932, 11.756], [3.564, 7.961, 11.51], [7.286, 8.563, 7.825], [1.901, 3.538, 7.474], [0.691, 0.46, 11.878], [8.243, 0.246, 10.326], [2.029, 4.361, 8.822], [9.529, 10.434, 9.4], [1.741, 9.677, 12.022], [4.008, 9.13, 7.314], [3.596, 4.741, 9.027], [6.119, 5.39, 7.666], [0.86, 5.498, 8.735], [2.748, 9.518, 9.55], [8.4, 2.721, 11.476], [3.455, 10.267, 8.31], [9.163, 6.143, 15.258], [3.069, 9.446, 11.13], [6.698, 5.622, 6.114], [3.082, 10.198, 5.152], [0.281, 0.429, 10.29], [2.336, 0.606, 7.486], [8.474, 7.498, 14.663], [7.866, 4.524, 5.767], [1.708, 1.737, 12.051], [9.377, 0.523, 6.321], [7.292, 7.122, 5.759], [1.704, 3.716, 5.872], [3.676, 7.601, 5.019], [1.979, 0.696, 5.891], [4.265, 0.034, 11.372], [6.102, 7.566, 11.984], [3.804, 6.419, 7.198], [4.608, 0.813, 8.832], [3.375, 5.158, 13.331], [6.222, 1.756, 10.609], [8.884, 2.026, 5.868], [8.414, 7.812, 8.736], [9.402, 3.874, 7.778], [4.685, 5.792, 8.39], [0.396, 0.261, 5.743], [1.554, 3.468, 10.074], [2.341, 4.236, 12.419], [2.661, 4.949, 5.309], [9.754, 5.168, 8.682], [0.123, 4.007, 5.51], [9.906, 4.474, 12.728], [7.576, 1.31, 11.36], [4.449, 5.618, 12.192], [7.975, 7.398, 10.26], [7.172, 8.71, 6.191], [8.781, 4.273, 11.6], [3.855, 2.573, 10.848], [8.358, 9.813, 5.822], [4.127, 9.036, 5.698], [3.829, 6.07, 5.616], [2.122, 2.226, 5.315], [4.776, 6.92, 11.305], [4.731, 1.287, 10.407], [5.762, 9.239, 5.525], [9.629, 8.846, 9.034], [1.492, 10.456, 18.08], [3.253, 4.13, 16.475], [5.143, 3.667, 17.279], [3.895, 9.389, 22.447], [0.393, 5.507, 23.927], [2.142, 1.552, 23.55], [2.051, 9.058, 19.59], [7.39, 4.145, 22.457], [5.718, 5.445, 19.87], [2.143, 6.804, 23.555], [9.133, 5.555, 21.975], [7.395, 7.952, 23.981], [9.131, 0.304, 21.964], [0.393, 7.95, 23.977], [3.905, 9.536, 20.335], [0.392, 4.141, 22.452], [7.555, 9.417, 20.32], [7.3, 4.103, 20.233], [0.3, 9.749, 20.36], [5.646, 8.274, 22.166], [7.972, 3.441, 17.574], [2.142, 5.554, 21.971], [9.212, 8.846, 15.144], [3.177, 0.041, 16.874], [7.39, 2.7, 23.979], [7.392, 9.39, 22.447], [9.139, 3.028, 22.163], [10.487, 9.638, 16.488], [9.142, 8.274, 22.163], [0.391, 9.39, 22.448], [7.387, 0.258, 23.921], [9.235, 5.886, 18.308], [6.388, 2.071, 17.501], [9.808, 2.064, 19.325], [9.138, 1.554, 23.549], [5.641, 3.028, 22.165], [9.008, 4.018, 19.249], [5.644, 5.556, 21.973], [6.454, 6.252, 17.881], [7.119, 6.828, 20.3], [7.884, 7.611, 18.768], [7.184, 1.137, 19.146], [3.894, 0.255, 23.92], [2.144, 3.025, 22.16], [0.393, 2.698, 23.972], [9.099, 0.201, 19.738], [5.64, 0.305, 21.961], [3.893, 7.949, 23.977], [6.727, 1.116, 15.837], [2.143, 8.275, 22.163], [4.149, 6.604, 19.216], [5.644, 6.804, 23.56], [2.933, 2.022, 16.356], [4.757, 7.548, 17.482], [5.64, 1.55, 23.55], [6.202, 8.806, 18.284], [1.407, 7.236, 19.506], [0.384, 0.257, 23.92], [5.73, 10.239, 19.668], [0.496, 4.291, 20.24], [2.31, 5.537, 19.835], [6.927, 7.522, 15.159], [3.191, 8.714, 17.942], [0.881, 7.555, 16.411], [7.389, 5.508, 23.937], [9.141, 6.805, 23.559], [3.889, 2.697, 23.979], [3.893, 4.141, 22.454], [2.14, 0.302, 21.967], [9.215, 9.285, 18.19], [3.892, 5.507, 23.929], [2.211, 4.426, 18.206], [7.271, 0.746, 12.823], [1.259, 4.373, 15.803], [8.535, 1.834, 14.382], [4.787, 0.752, 18.135], [4.329, 8.993, 15.847], [0.093, 5.784, 16.622], [1.847, 9.804, 15.491], [6.104, 9.691, 14.459], [2.457, 6.447, 13.795], [2.558, 7.784, 15.398], [6.869, 5.033, 15.981], [3.98, 4.35, 20.385], [0.569, 6.276, 12.317], [1.618, 2.299, 19.54], [3.692, 6.274, 16.357], [1.179, 2.18, 14.805], [10.064, 0.97, 15.993]]}, "structure_after_r2SCAN": {"cell_angstrom": [10.5, 10.5, 29.0], "elements": "O O Si O O O O Si O O O Si O O O Si O Si Si O O O O O O O Si O Si Si O O O Si O O Si O Si O Si O O O O Si O O Si O Si O O O O Si O O Si O O Si Si O O Si Si O Si Si O O O Hf O Hf O Hf Hf Hf Hf Hf O O O O O Hf O O O O O O O Hf O Hf O Hf O Hf O O Hf O Hf O Hf O O O Hf O O O O Hf O O O O O Hf O Hf Hf O O O Hf O Hf O O O O Hf O Hf O O O O O O Pb O O Sc O Pb O Sc Pb O Pb Pb O Pb O", "tags": "01110110011110011111010011011001010100000110011000001100011110110000110111122212122222121112121122212221112212111122212212121121121111112222212111111111111111111", "positions_angstrom": [[8.967, 6.445, 8.061], [10.091, 0.292, 12.882], [2.361, 2.93, 11.335], [5.09, 6.716, 9.66], [9.405, 0.626, 7.948], [7.619, 5.236, 11.896], [9.394, 4.89, 10.195], [9.169, 3.607, 6.192], [5.308, 5.463, 5.234], [4.337, 4.003, 14.264], [8.647, 7.408, 12.942], [7.649, 6.862, 11.755], [3.644, 7.899, 11.515], [7.286, 8.563, 7.825], [1.901, 3.538, 7.474], [0.722, 0.338, 11.801], [8.235, 0.182, 10.316], [2.025, 4.369, 8.824], [9.522, 10.401, 9.379], [1.812, 9.62, 11.982], [4.008, 9.13, 7.314], [3.594, 4.754, 9.034], [6.119, 5.39, 7.666], [0.86, 5.498, 8.735], [2.795, 9.476, 9.546], [8.479, 2.676, 11.248], [3.455, 10.267, 8.31], [9.896, 6.042, 14.859], [3.145, 9.374, 11.12], [6.698, 5.622, 6.114], [3.082, 10.198, 5.152], [0.309, 0.358, 10.224], [2.336, 0.606, 7.486], [8.91, 7.341, 14.621], [7.866, 4.524, 5.767], [1.616, 1.691, 11.993], [9.377, 0.523, 6.321], [7.292, 7.122, 5.759], [1.704, 3.716, 5.872], [3.676, 7.601, 5.019], [1.979, 0.696, 5.891], [4.332, -0.031, 11.362], [6.156, 7.448, 12.021], [3.804, 6.419, 7.198], [4.608, 0.813, 8.832], [3.614, 4.961, 13.218], [6.226, 1.743, 10.599], [8.884, 2.026, 5.868], [8.414, 7.812, 8.736], [9.402, 3.874, 7.778], [4.685, 5.792, 8.39], [0.396, 0.261, 5.743], [1.55, 3.459, 10.062], [2.412, 4.115, 12.449], [2.661, 4.949, 5.309], [9.754, 5.168, 8.682], [0.123, 4.007, 5.51], [9.981, 4.219, 12.681], [7.602, 1.312, 11.308], [4.532, 5.448, 11.962], [7.977, 7.388, 10.259], [7.172, 8.71, 6.191], [8.859, 4.198, 11.55], [3.818, 2.487, 10.838], [8.358, 9.813, 5.822], [4.127, 9.036, 5.698], [3.829, 6.07, 5.616], [2.122, 2.226, 5.315], [4.844, 6.856, 11.263], [4.746, 1.245, 10.409], [5.762, 9.239, 5.525], [9.64, 8.826, 8.996], [2.162, 10.172, 17.905], [3.882, 3.875, 16.281], [5.783, 3.383, 17.019], [4.574, 9.071, 22.237], [1.072, 5.19, 23.717], [2.821, 1.234, 23.341], [2.72, 8.72, 19.354], [8.069, 3.827, 22.247], [6.384, 5.172, 19.68], [2.822, 6.487, 23.345], [9.812, 5.237, 21.766], [8.074, 7.635, 23.772], [9.809, -0.014, 21.754], [1.071, 7.632, 23.768], [4.566, 9.195, 20.109], [1.071, 3.824, 22.243], [8.224, 9.114, 20.121], [7.969, 3.807, 20.025], [0.98, 9.424, 20.149], [6.324, 7.956, 21.956], [8.609, 3.118, 17.403], [2.82, 5.236, 21.762], [9.684, 8.685, 15.04], [3.824, -0.213, 16.689], [8.069, 2.382, 23.77], [8.071, 9.073, 22.238], [9.818, 2.71, 21.954], [11.077, 9.42, 16.327], [9.82, 7.957, 21.953], [1.07, 9.072, 22.239], [8.066, -0.06, 23.712], [9.856, 5.57, 18.046], [7.014, 1.767, 17.378], [10.472, 1.76, 19.123], [9.817, 1.236, 23.34], [6.32, 2.71, 21.956], [9.681, 3.713, 19.064], [6.323, 5.239, 21.764], [7.089, 5.915, 17.747], [7.816, 6.542, 20.109], [8.523, 7.339, 18.57], [7.838, 0.839, 18.989], [4.573, -0.063, 23.71], [2.823, 2.707, 21.951], [1.072, 2.38, 23.763], [9.772, -0.1, 19.572], [6.318, -0.013, 21.752], [4.572, 7.631, 23.768], [7.346, 0.812, 15.734], [2.822, 7.957, 21.953], [4.817, 6.324, 19.003], [6.323, 6.486, 23.35], [3.552, 1.771, 16.203], [5.472, 7.265, 17.235], [6.319, 1.233, 23.34], [6.849, 8.518, 18.116], [2.064, 6.904, 19.279], [1.063, -0.061, 23.71], [6.39, 9.943, 19.507], [1.16, 3.991, 20.032], [2.997, 5.23, 19.63], [7.51, 7.197, 15.412], [3.794, 8.356, 17.634], [1.427, 7.363, 16.292], [8.068, 5.19, 23.728], [9.82, 6.487, 23.349], [4.568, 2.379, 23.77], [4.572, 3.823, 22.244], [2.818, -0.016, 21.758], [9.861, 9.012, 18.011], [4.571, 5.189, 23.719], [2.891, 4.102, 18.02], [7.36, 0.891, 12.826], [1.801, 4.129, 15.675], [9.028, 1.732, 14.254], [5.413, 0.478, 17.994], [4.993, 8.819, 15.648], [0.674, 5.576, 16.432], [2.449, 9.579, 15.327], [6.779, 9.548, 14.324], [2.846, 6.265, 13.822], [3.155, 7.582, 15.361], [7.495, 4.664, 15.886], [4.669, 4.038, 20.172], [0.633, 6.09, 12.717], [2.306, 1.97, 19.35], [4.377, 5.98, 16.155], [1.745, 1.939, 14.76], [10.645, 0.765, 15.9]]}, "run_times": ["melt and quench of 2 cells with the learned potential PET-MAD, 64 runs (161 atoms): 2,574 to 8,389 s each on 4 vCPUs (AMD EPYC, Intel Xeon).", "r²SCAN relaxation, 128 runs (161 atoms): 114 to 1,259 s each on 16 vCPUs (AMD EPYC, Intel Xeon).", "HSE06 single point, 4 runs (161 atoms): 429 to 962 s each on 16 vCPUs (AMD EPYC, Intel Xeon)."]}